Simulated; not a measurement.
{"formula": "AgBiSe2", "space_group": "I4_1/amd", "property": "orbital make-up of the electronic states", "method": {"name": "r²SCAN+rVV10, with Löwdin's projections of the states", "program": "our DFT code", "known_error": "In our tests on 61 crystals, our DFT code and VASP agreed within 0.05 eV on a centre and 1 point on a share nine times in ten, but another choice of orbitals often changes a share by 10 to 60% of itself, and typically moves a centre by 0.1 eV, or by 0.3 for an early metal's d and 0.7 for a metal's p."}, "notes": ["Our DFT code projects the states on free atoms' orbitals, made orthogonal by Löwdin's method, and our own script averages over energy, so counts and shares are approximate.", "A shell's centre is the mean energy of the middle 80% of its filled states, over all its element's atoms, and its marks are the means around their 10% and 90% points. Its count includes its share of the bonds, so a formally empty shell has one too.", "Energies are from the valence-band top, and states are counted down to −12 eV, or −17 for Bi 6s, Bi 6p and Se 4p. A shell may have gaps between its marks, so its centre is a mean and needn't be a level. Weight in a distant band can pull a mark far out, and the centre too.", "The shares of the highest filled and the lowest empty state are means over any states that are degenerate with them. Those within 0.3 eV can differ, since a flatter band nearby can outweigh that state.", "The rest of the states lies in shells that aren't named, such as most elements' outer s, or in no orbital, as between the atoms. Most metals' empty p shells aren't projected on, so their neighbours' counts and shares take in part of that weight.", "These states are calculated without spin–orbit coupling, which would split Bi 6p and Se 4p, and could mix or swap the make-up of the band edges.", "The remaining notes are on the crystal's structure and ground state.", "r²SCAN+rVV10 puts Cu's and Ag's filled d levels too high, so such a compound's gap is typically 0.6 to 1.1 eV too narrow, and can close."], "structure": {"origin_choice": 2, "cell": {"a": 5.792, "c": 11.713}, "sites": [["Ag", "4a", 0, 0.75, 0.125], ["Bi", "4b", 0, 0.25, 0.375], ["Se", "8e", 0, 0.25, 0.124]], "relaxed_in": "r²SCAN+rVV10", "starting_structure": "a calculated one from the Materials Project"}, "values": {"filled_shells": {"Ag 4d": {"electrons_per_atom": 9.9, "centre_eV": -3.6, "lower_mark_eV": -4.6, "upper_mark_eV": -2.2}, "Bi 6s": {"electrons_per_atom": 1.9, "centre_eV": -11.06, "lower_mark_eV": -14.4, "upper_mark_eV": -4.7}, "Bi 6p": {"electrons_per_atom": 2.3, "centre_eV": null, "lower_mark_eV": null, "upper_mark_eV": -1.7}, "Se 4p": {"electrons_per_atom": 4.7, "centre_eV": -3.15, "lower_mark_eV": -5.6, "upper_mark_eV": -1.0}}, "shares_within_0.3_eV_of_the_valence_band_top_percent": {"Se 4p": 59, "Ag 4d": 20, "Bi 6p": 15, "Bi 6s": 2, "the rest": 4}, "shares_within_0.3_eV_of_the_conduction_band_bottom_percent": {"Bi 6p": 65, "Se 4p": 18, "Ag 4d": 4, "Bi 6s": 1, "the rest": 11}, "shares_of_the_highest_filled_state_percent": {"Se 4p": 69, "Ag 4d": 23, "Bi 6p": 5, "Bi 6s": 2, "the rest": 2}, "shares_of_the_lowest_empty_state_percent": {"Bi 6p": 84, "Se 4p": 2, "the rest": 13}}, "ground_state": {"method": "r²SCAN+rVV10", "program": "our DFT code", "energy_above_hull_meV_per_atom": 46, "magnetic_order": "none"}, "notes_on_the_results": {"notes": ["Part of Bi 6p lies far down, among the s bands, which pull its lower mark down to −12.1 eV, and can pull its centre too, which comes out at −4.76 eV, so neither is given as a value.", "The remaining notes are on the crystal's structure and ground state.", "The crystal lies 46 meV per atom above another structure of this formula, one from the Materials Project in space group R-3m.", "Spin–orbit coupling takes the ground state's density of states at the Fermi level from 0.00 to 0.04 per eV per atom."]}, "run_times": {"this_property": ["Our DFT code, r²SCAN+rVV10 single point with density of states (8 atoms, 6×6×6 k-mesh, 11×11×11 k-mesh for the density of states): 20 s on 16 vCPUs (Intel Xeon)."]}}